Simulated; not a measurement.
{"formula": "Fe21Al2B6", "space_group": "Fm-3m", "property": "magnetic ground state among collinear orders", "method": {"name": "r²SCAN", "program": "dft", "known_error": "On metals of V to Ni other than oxides and halides in our tests, it told rightly whether a magnet has a net moment or is an antiferromagnet in 82 of 96, made strong magnets' net moments 14% too large on average, and gave moments to 13 of 22 that have no magnetic order. Its competing phases and elements may have used any of our builds. Put on one zero, their energies agreed within 0.13 meV per atom in nine of ten, but about one magnetic run in fifty ended in another state."}, "notes": ["The moments are spins alone, and a site's is that within a sphere whose radius is about 0.4 of its atom's shortest bond.", "A label such as Fe1 counts that element's sites, in the structure's order.", "Moments that are too large can reverse the polarisation's sign, as they do in iron.", "r²SCAN puts the magnetic metals Cr, Fe and Co too low in energy beside many of their compounds, so one that has been made can seem unstable, most of all where that element is among its competing phases.", "In our tests r²SCAN made most magnetic metals' net moments too large, a few by over half. A weak moment can be several times too large, and even a large one may not be real."], "caution": "Some of these results are doubtful; see the notes after them.", "structure": {"cell": {"a": 10.677}, "sites": [["Fe", "4a", 0, 0, 0], ["Fe", "32f", 0.385, 0.385, 0.385], ["Fe", "48h", 0, 0.1724, 0.1724], ["Al", "8c", 0.25, 0.25, 0.25], ["B", "24e", 0.275, 0, 0]], "relaxed_in": "r²SCAN", "starting_structure": "a calculated one from the Alexandria database"}, "values": {"magnetic_order": "ferromagnetic", "kind_of_order_is_decided_in_this_method": true, "net_moment_μB_per_formula_unit": 49.93, "magnetisation_T": 1.91, "site_moments_μB": {"Fe1": 3.05, "Fe2": 2.23, "Fe3": 2.59, "Al": -0.12, "B": -0.2}, "spin_polarisation_at_fermi_level_percent": -28, "list_of_orders": [{"order": "parallel spins", "energy_meV_per_magnetic_atom": 0}, {"order": "spins opposed in none of the Fe3–Fe3 pairs at 2.34 Å, none of the Fe2–Fe2 pairs at 2.46 Å, all of the Fe1–Fe3 pairs at 2.60 Å and all of the Fe1–Fe2 pairs at 4.46 Å", "energy_meV_per_magnetic_atom": 49}, {"order": "spins opposed in none of the Fe3–Fe3 pairs at 2.34 Å, half of the Fe2–Fe2 pairs at 2.46 Å, half of the Fe1–Fe3 pairs at 2.60 Å and 3/4 of the Fe1–Fe2 pairs at 4.46 Å", "energy_meV_per_magnetic_atom": 176}, {"order": "spins opposed in all of the Fe3–Fe3 pairs at 2.34 Å, 5/12 of the Fe2–Fe2 pairs at 2.46 Å, half of the Fe1–Fe3 pairs at 2.60 Å and 3/8 of the Fe1–Fe2 pairs at 4.46 Å", "energy_meV_per_magnetic_atom": 288}]}, "ground_state": {"method": "r²SCAN", "program": "dft", "energy_above_hull_meV_per_atom": 44}, "notes_on_the_results": {"notes": ["By their coarse meshes of k-points, the list's energies can be several meV off.", "The polarisation is averaged over about 0.1 eV, and is negative since it favours the minority spin.", "This is the lowest state found from 18 collinear starts. The list's distances and energies, per Fe, are from rougher runs with fewer k-points, on the structure relaxed from parallel spins. With the two compared states relaxed and with the full k-points, the best other state lies 47 meV per Fe higher. The list leaves out further states, from +185 up."]}}